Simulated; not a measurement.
{"formula": "Ra2SrF6", "space_group": "Immm", "property": "relaxed structure and formation energy", "method": {"name": "r²SCAN", "program": "dft", "known_error": "On oxides and halides in our tests, it missed measured formation enthalpies by 0.07 eV per atom and volumes by 1% on average."}, "notes": ["A learned potential took the relaxation's first steps, and DFT finished it. No distortion of lower symmetry was looked for, except any that an order of spins or orbitals brings, so the crystal may be unstable against one.", "The values with spin–orbit coupling rest on a further run, with no atom moved. All the others leave it out.", "The hull is built from a list of measured and predicted phases of these elements, in the same method. Most of those were relaxed by a learned potential and then loosely by DFT, which in a few left the potential's cell as it was.", "A label such as F1 counts that element's sites, in the structure's order.", "The formation energy is relative to bcc Ra, fcc Sr (ferromagnetic in r²SCAN, unlike the real metal; the moments lower that metal by about 8 meV per Sr atom) and F₂ molecules.", "Our list of phases has no other structure of this formula, so none was compared.", "Nearly all the compounds of Ra from which the hull is built are copies of like elements' compounds, so a missing competing phase is likelier than usual.", "Radium has no stable isotope, so this crystal is radioactive.", "The gap of a halide in r²SCAN is typically 25 to 35% too narrow, by our tests.", "With spin–orbit coupling a gap in r²SCAN is usually too narrow, so it needn't be nearer the real one than the gap without."], "structure": {"cell": {"a": 4.375, "b": 6.227, "c": 13.073}, "sites": [["Ra", "4i", 0, 0, 0.3361], ["Sr", "2a", 0, 0, 0], ["F", "4h", 0, 0.2732, 0.5], ["F", "8l", 0, 0.2375, 0.1569]], "relaxed_in": "r²SCAN", "before_relaxation": {"source": "a guess, made by putting other elements into another crystal's structure, with its cell estimated from like compounds, by learned potentials and a fit to DFT's volumes", "space_group": "Immm", "cell": {"a": 4.355, "b": 6.192, "c": 13.039}, "sites": [["Ra", "4i", 0, 0, 0.3369], ["Sr", "2a", 0, 0, 0], ["F", "4h", 0, 0.2735, 0.5], ["F", "8l", 0, 0.2356, 0.1573]]}}, "values": {"formation_energy_eV_per_atom": -4.105, "energy_above_hull_meV_per_atom": 23, "cohesive_energy_eV_per_atom": 5.22, "band_gap_eV": 6.67, "gap_is_direct": false, "least_direct_gap_eV": 6.7, "density_g_per_cm3": 6.09, "volume_Å3_per_atom": 19.79, "magnetic_order": "none", "formation_energy_with_spin_orbit_eV_per_atom": -4.103, "band_gap_with_spin_orbit_eV": 6.55, "least_direct_gap_with_spin_orbit_eV": 6.58, "dimensions_of_bonding": 3, "is_polar": false, "nearest_neighbours_Å": {"Sr–F": 2.53, "Ra–F": 2.73}, "neighbours": {"Ra": "8 F (4 at 2.73, 2 at 2.74 and 2 at 2.77 Å) [RaF₈ cube]", "Sr": "8 F (4 at 2.53 and 4 at 2.60 Å) [SrF₈ cube]", "F1": "2 Sr at 2.60 Å and 2 Ra at 2.74 Å", "F2": "1 Sr at 2.53 Å and 3 Ra (2 at 2.73 and 1 at 2.77 Å)"}, "lowest_mixture_of_other_formulas": [{"formula": "RaF2", "space_group": "Fm-3m", "share_of_atoms": 0.667, "formation_energy_eV_per_atom": -4.072}, {"formula": "SrF2", "space_group": "Fm-3m", "share_of_atoms": 0.333, "formation_energy_eV_per_atom": -4.24, "structure_is_from": "the Materials Project"}], "energy_above_that_mixture_meV_per_atom": 23}, "notes_on_the_results": {"notes": ["Through its 8 F, Ra shares edges with 7 Ra and 5 Sr. Through its 8 F, Sr shares edges with 10 Ra and 2 Sr.", "The relaxed crystal is itself among the listed phases, one built by analogy with a form of Ba₂SrF₆.", "No moments survive from a start with parallel spins.", "The band gap is indirect, from a point near k = (0.54, 0, 0) to Γ. The least direct gap lies at Γ. Here k is in the reciprocal axes of the conventional cell."]}, "run_times": {"relaxation_and_ground_state": ["The learned potential PET-MAD, first guess at the structure, which DFT may not use (9 atoms): 8 s on 4 vCPUs (AMD EPYC).", "r²SCAN single point, 3 runs (9 atoms): from 4 s (48 k-points) to 40 s (48 k-points, spin-polarised) on 4 vCPUs, summing to 65 s.", "r²SCAN relaxation (9 atoms, 48 k-points, 6 steps): 50 s on 4 vCPUs (Intel Xeon).", "r²SCAN single point with band energies, 3 runs (9 atoms, 48 k-points): from 9 s (bands at 78 k-points) to 12 s (bands at 11 k-points) on 4 vCPUs, summing to 32 s.", "r²SCAN+SOC single point with band energies (9 atoms, 48 k-points, bands at 10 k-points): 27 s on 4 vCPUs (AMD EPYC).", "r²SCAN+SOC single point with band energies (9 atoms, 48 k-points, with a search for the band edges over many further k-points): 1.7 min on 16 vCPUs (Intel Xeon).", "Together these used 39 vCPU-minutes."]}}